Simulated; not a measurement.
{"material": "amorphous Ge₃₀As₂₈Si₁₂Se₃₀", "nominal_atomic_percent": {"As": 28.0, "Ge": 30.0, "Se": 30.0, "Si": 12.0}, "how_its_cells_were_made": "A learned potential (a NEP) cooled 6 melts of about 100 atoms (starting temperature 1200 K) at 0.7 K/ps, under 0.3 GPa, and another, PET-MAD, annealed them. VASP, in r²SCAN+rVV10 without spin, then relaxed each glass's atoms and volume at 0 K. The melts were cooled under a load, which was chosen to bring six trial glasses near their measured densities. So fast a quench leaves more disorder than a real glass has, and the composition may really crystallise or unmix.", "cell": "Number 5 of 6. One cell's values scatter about the glass's.", "atoms_in_the_cell": {"As": 28, "Ge": 30, "Se": 30, "Si": 12}, "structure": {"method": "A learned potential's quench, last relaxed in r²SCAN+rVV10 by our DFT code.", "cubic_cell_side_angstrom": 13.658, "positions_angstrom": {"As": [[12.2, 1.53, 6.0], [1.82, 4.38, 7.51], [3.51, 3.89, 2.39], [5.34, 7.79, 10.97], [6.97, 1.38, 2.6], [0.61, 4.6, 13.51], [4.9, 1.38, 12.72], [3.39, 7.47, 6.13], [11.94, 3.96, 13.09], [13.49, 1.12, 9.58], [0.2, 12.54, 8.35], [6.6, 5.39, 4.24], [0.01, 2.97, 11.59], [0.52, 9.68, 5.79], [12.09, 8.07, 13.14], [4.76, 1.8, 5.24], [4.22, 7.72, 2.18], [7.21, 1.93, 12.12], [11.6, 11.8, 7.71], [6.44, 5.44, 0.25], [3.12, 3.56, 4.87], [6.89, 2.89, 4.58], [10.21, 6.54, 12.09], [11.59, 13.51, 12.72], [0.7, 11.52, 1.21], [8.31, 4.43, 1.52], [12.53, 9.91, 11.53], [0.19, 3.8, 4.07]], "Ge": [[4.83, 1.95, 1.47], [6.87, 8.07, 0.22], [10.37, 0.66, 1.11], [0.14, 0.98, 12.96], [2.87, 11.53, 6.31], [0.03, 9.1, 1.59], [9.77, 6.26, 0.87], [3.92, 7.88, 8.93], [0.04, 5.35, 6.02], [12.7, 10.0, 3.8], [7.79, 13.18, 11.78], [11.88, 2.55, 1.48], [0.3, 6.71, 12.37], [11.21, 5.33, 6.58], [7.53, 7.94, 9.9], [6.13, 10.28, 11.9], [9.82, 12.25, 2.58], [5.72, 5.15, 11.25], [5.95, 11.58, 4.36], [8.37, 2.11, 0.65], [1.37, 9.72, 11.42], [8.58, 2.0, 6.68], [1.17, 7.38, 5.1], [5.72, 9.77, 7.42], [10.16, 12.54, 10.66], [9.55, 7.29, 7.12], [1.24, 5.11, 2.24], [2.43, 5.81, 9.61], [4.58, 5.36, 5.66], [1.75, 7.57, 2.64]], "Se": [[5.48, 4.65, 7.78], [8.56, 6.03, 9.05], [0.09, 6.19, 10.1], [3.47, 1.42, 8.92], [8.55, 7.98, 1.98], [5.83, 12.39, 10.59], [1.89, 13.42, 4.94], [4.2, 10.8, 13.57], [11.46, 8.2, 8.45], [6.64, 9.07, 5.0], [10.14, 4.03, 4.74], [5.46, 12.19, 6.72], [10.71, 9.19, 4.91], [11.24, 4.06, 8.66], [6.82, 1.33, 8.28], [3.37, 4.48, 11.41], [2.29, 7.94, 12.72], [11.76, 6.37, 2.28], [2.37, 9.76, 9.26], [0.42, 1.52, 1.6], [8.74, 8.48, 12.01], [9.85, 1.05, 9.49], [7.92, 9.85, 8.53], [12.13, 12.45, 3.74], [3.75, 13.53, 2.03], [8.88, 13.38, 5.56], [3.49, 10.62, 3.95], [7.28, 12.31, 0.46], [1.97, 13.47, 11.93], [10.58, 10.58, 0.9]], "Si": [[12.01, 9.6, 6.78], [11.13, 13.12, 5.78], [11.74, 4.27, 3.19], [5.02, 2.4, 7.53], [4.49, 8.59, 4.35], [1.45, 2.13, 8.1], [2.01, 11.42, 12.93], [5.19, 5.56, 2.31], [0.61, 0.52, 6.62], [11.66, 1.86, 8.32], [5.08, 12.95, 0.26], [12.4, 11.41, 13.46]]}}, "density": {"method": "The volume that VASP's r²SCAN+rVV10 gave after the learned potential's quench.", "known_error": "It was about 4% under the measured density in 32 chalcogenide glasses and films.", "g_per_cm3": 4.55}, "thermal_conductivity": {"method": "Calculated by the harmonic theory of Allen and Feldman, in r²SCAN+rVV10 without spin, by our plane-wave PAW DFT code. That relaxed the cell's atoms again at its volume, to 0.003 eV/Å, and found its force constants by perturbation theory, at 300 eV and Γ. They were interpolated to 4×4×4 wavevectors. The long-ranged forces of the Born charges are left out in this cell, where the filled and empty levels at that k-point, which may be a defect's, lie within 0.5 eV, and the levels there are smeared by 0.05 eV. A mode's diffusivity sums its couplings to the others by the heat flux, and we gave that sum's delta function a Gaussian's standard deviation of 0.49 meV, which is four spacings of the lower half of the modes. The modes have Bose–Einstein statistics, and the structure is frozen at every temperature. Anharmonicity, the long free paths of sound waves, any electrons' heat and a film's interfaces are left out.", "known_error": "It usually reads low, and it failed its check on changes. For about 35 chalcogenide glasses and films at room temperature, it gave a median of about 0.75 of the measured value, and 0.6 to 1.15 for eight in ten. Most bulk selenides read about 0.7, as did Ge₂Sb₂Te₅, the best-measured film, while one laboratory's films and two Te-rich glasses mostly read high. It followed the changes among bulk Ge–Ga–Se glasses, but among like tellurides it did worse than assuming none. Other temperatures are unchecked, and many such glasses soften or crystallise below 600 K.", "at_300_k_w_per_m_k": 0.201, "along_x_y_and_z_at_300_k_w_per_m_k": [0.204, 0.226, 0.172], "by_temperature_w_per_m_k": {"100 K": 0.176, "150 K": 0.19, "200 K": 0.196, "250 K": 0.199, "300 K": 0.201, "400 K": 0.202, "500 K": 0.203, "600 K": 0.204}}, "run_times": ["r²SCAN+rVV10 relaxation, perturbation theory and Allen–Feldman sums in our DFT code (100 atoms): 882 s on 16 vCPUs (AMD EPYC)."]}